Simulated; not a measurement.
{"formula": "C22H36N4O8", "space_group": "P-1", "property": "orbital make-up of the electronic states", "method": {"name": "r²SCAN+rVV10, with Löwdin's projections of the states", "program": "our DFT code", "known_error": "In our tests on 61 crystals, our DFT code and VASP agreed within 0.05 eV on a centre and 1 point on a share nine times in ten, but another choice of orbitals often changes a share by 10 to 60% of itself, and typically moves a centre by 0.1 eV, or by 0.3 for an early metal's d and 0.7 for a metal's p."}, "notes": ["Our DFT code projects the states on free atoms' orbitals, made orthogonal by Löwdin's method, and our own script averages over energy, so counts and shares are approximate.", "A shell's centre is the mean energy of the middle 80% of its filled states, over all its element's atoms, and its marks are the means around their 10% and 90% points. Its count includes its share of the bonds, so a formally empty shell has one too.", "Energies are from the valence-band top, and states are counted down to −12 eV. A shell may have gaps between its marks, so its centre is a mean and needn't be a level. Weight in a distant band can pull a mark far out, and the centre too.", "The shares of the highest filled and the lowest empty state are means over any states that are degenerate with them. Those within 0.3 eV can differ, since a flatter band nearby can outweigh that state.", "The rest of the states lies in shells that aren't named, such as most elements' outer s, or in no orbital, as between the atoms.", "The remaining notes are on the crystal's structure and ground state.", "In a crystal of molecules, the gap in r²SCAN+rVV10 was typically 35 to 45% narrower than by G₀W₀ in our tests."], "caution": "Some of these results are doubtful; see the notes after them.", "values": {"filled_shells": {"C 2p": {"electrons_per_atom": 2.7, "centre_eV": -5.34, "lower_mark_eV": -9.2, "upper_mark_eV": -1.3}, "H 1s": {"electrons_per_atom": 0.7, "centre_eV": -5.99, "lower_mark_eV": -10.2, "upper_mark_eV": -2.5}, "O 2p": {"electrons_per_atom": 4.6, "centre_eV": -3.21, "lower_mark_eV": -7.7, "upper_mark_eV": -0.7}, "N 2p": {"electrons_per_atom": 3.6, "centre_eV": -6.6, "lower_mark_eV": -10.1, "upper_mark_eV": -2.0}}, "shares_within_0.3_eV_of_the_valence_band_top_percent": {"C 2p": 88, "O 2p": 10, "the rest": 1}, "shares_within_0.3_eV_of_the_conduction_band_bottom_percent": {"C 2p": 59, "O 2p": 19, "N 2p": 13, "H 1s": 2, "the rest": 7}, "shares_of_the_highest_filled_state_percent": {"C 2p": 90, "O 2p": 9, "the rest": 1}, "shares_of_the_lowest_empty_state_percent": {"C 2p": 60, "O 2p": 19, "N 2p": 14, "H 1s": 1, "the rest": 7}}, "structure": {"cell": {"a": 7.644, "b": 9.038, "c": 9.102, "alpha": 72.05, "beta": 76.2, "gamma": 79.05}, "sites": [["C", "2i", 0.0076, 0.2565, 0.4732], ["C", "2i", 0.0525, 0.5985, 0.6205], ["C", "2i", 0.0987, 0.2579, 0.2183], ["C", "2i", 0.1034, 0.1661, 0.371], ["C", "2i", 0.1761, 0.2208, 0.0679], ["C", "2i", 0.2929, 0.9669, 0.7392], ["C", "2i", 0.3147, 0.6986, 0.1849], ["C", "2i", 0.3215, 0.651, 0.9435], ["C", "2i", 0.3576, 0.1257, 0.681], ["C", "2i", 0.4196, 0.6983, 0.7746], ["C", "2i", 0.4382, 0.7149, 0.2841], ["H", "2i", 0.0157, 0.7791, 0.3999], ["H", "2i", 0.0301, 0.5059, 0.8648], ["H", "2i", 0.1279, 0.4952, 0.5893], ["H", "2i", 0.1689, 0.0472, 0.403], ["H", "2i", 0.1829, 0.7118, 0.9585], ["H", "2i", 0.1928, 0.9612, 0.673], ["H", "2i", 0.2088, 0.8, 0.1673], ["H", "2i", 0.2276, 0.9461, 0.8637], ["H", "2i", 0.2472, 0.593, 0.2472], ["H", "2i", 0.2438, 0.2176, 0.6904], ["H", "2i", 0.312, 0.5249, 0.9777], ["H", "2i", 0.3413, 0.6707, 0.7014], ["H", "2i", 0.3622, 0.7117, 0.4028], ["H", "2i", 0.4011, 0.1275, 0.8959], ["H", "2i", 0.4309, 0.146, 0.5591], ["H", "2i", 0.4193, 0.9595, 0.2033], ["H", "2i", 0.4494, 0.3803, 0.7102], ["H", "2i", 0.4446, 0.3675, 0.238], ["O", "2i", 0.1474, 0.3204, 0.9418], ["O", "2i", 0.2696, 0.0873, 0.0735], ["O", "2i", 0.4215, 0.6868, 0.0386], ["O", "2i", 0.4497, 0.858, 0.7178], ["N", "2i", 0.003, 0.4006, 0.2267], ["N", "2i", 0.4802, 0.1364, 0.7809]], "relaxed_in": "r²SCAN+rVV10", "starting_structure": "a measured one from the Crystallography Open Database"}, "ground_state": {"method": "r²SCAN+rVV10", "program": "our DFT code", "energy_above_hull_meV_per_atom": 179, "magnetic_order": "none"}, "notes_on_the_results": {"notes": ["What a shell has below the lowest energy that is counted, as in the 2s bands of N, O and F, is left out, so its count can be short. That limit may run through a band here, so the marks and centres of H 1s and N 2p may depend on it.", "The remaining notes are on the crystal's structure and ground state.", "Its volume ends 6% smaller than in the measured structure from which it began. The calculation leaves out thermal and zero-point expansion."]}, "run_times": {"this_property": ["Our DFT code, r²SCAN+rVV10 single point with density of states (70 atoms, 36 k-points, 392-point k-mesh for the density of states): 4.0 min on 16 vCPUs (Intel Xeon)."]}}